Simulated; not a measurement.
{"formula": "Y6Ge2PS3", "space_group": "C2/m", "property": "Bader charges", "method": {"name": "r²SCAN, with Bader's analysis of the density", "program": "our DFT code", "known_error": "In our tests on over 100 crystals, our DFT code's and VASP's mean charges of an element differed by 0.01 e in the median, and by about 0.3 e at most, in perchlorates, where our DFT code's match a calculation with all the electrons."}, "notes": ["Sites are numbered by element in the order of the structure's list, and are given only where an element's atoms differ by 0.05 e or more.", "A Bader charge is not an oxidation state: in a salt it's usually smaller, and in an alloy it also counts how the atoms share the space.", "Our own script averages the atoms' charges, and gives any maximum of the density on a bond between two like atoms of a non-metal or metalloid to those atoms.", "Electrons between the atoms, as in an electride, count as an atom's unless the density has a maximum there."], "structure": {"cell": {"a": 17.552, "b": 4.032, "c": 8.051, "beta": 103.16}, "sites": [["Y", "4i", 0.1646, 0, 0.0852], ["Y", "4i", 0.1669, 0, 0.581], ["Y", "4i", 0.4981, 0, 0.7555], ["Ge", "4i", 0.3337, 0, 0.6682], ["P", "2a", 0, 0, 0], ["S", "2c", 0, 0, 0.5], ["S", "4i", 0.3347, 0, 0.1659]], "relaxed_in": "r²SCAN", "starting_structure": "a calculated one from the Alexandria database"}, "values": {"mean_charges_e": {"Y": 1.79, "Ge": -2.06, "P": -1.97, "S": -1.55}, "charges_of_unlike_sites_e": {"Y1": 1.79, "Y2": 1.76, "Y3": 1.82}, "mean_basin_volumes_Å3": {"Y": 15.6, "Ge": 33.0, "P": 30.8, "S": 29.1}}, "ground_state": {"method": "r²SCAN", "program": "our DFT code", "energy_above_hull_meV_per_atom": 15, "magnetic_order": "none"}, "run_times": {"this_property": ["Our DFT code, r²SCAN single point with Bader charges (12 atoms, 288 k-points): 15 s on 16 vCPUs (AMD EPYC)."]}}